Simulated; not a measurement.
{"formula": "HfTiO4", "space_group": "P-1", "property": "point defect", "of": {"defect": "F on O's site", "site": ["O", "2i", 0.218, 0.0831, 0.8826]}, "method": {"name": "HSE06 supercell at one k-point, with the atoms relaxed from where r²SCAN left them after a search in PBEsol, and corrected for its size, with r²SCAN's changes of energy in a larger supercell of 192 atoms", "program": "VASP 6.6.1, with our DFT code for the band gap and the permittivities, and pydefect 0.10.1 for the correction", "known_error": "Twenty donors' levels were 0.13 eV from measured ones on average, but the eight deeper than 0.1 eV were 0.3 off and the worst 1.2; those tests had no larger supercell and no relaxation in the hybrid."}, "notes": ["Only the nearest neighbours are listed, so longer bonds may be left out. An element's sites are numbered in the order in which the structure lists them.", "In such a compound of Ti, HSE06's gap may be too wide as well as too narrow, and the levels' depths err with it.", "The remaining notes are on the crystal's structure and ground state.", "In a wide-gap oxide of Ti, V, Nb, Ta, Mo or W, the gap in r²SCAN is typically 0 to 15% below the measured edge of absorption, by our tests."], "caution": "Some of these results are doubtful; see the notes after them.", "values": {"host_band_gap_eV": 4.95, "stable_charges": [1, 0], "transition_levels": [{"charges": "+1/0", "above_valence_band_eV": 3.69, "below_conduction_band_eV": 1.27}], "capture_of_a_carrier": {"charge_before": 0, "captures": "hole", "zero_phonon_line_eV": 3.69, "relaxation_energy_eV": 0.94, "mean_phonon_energy_meV": 79, "huang_rhys_factor": 11.9, "classical_barrier_to_nonradiative_capture_eV": 2.0, "emission_peak_if_radiative_eV": 2.74, "emission_width_at_300_K_eV": 0.67}}, "structure": {"cell": {"a": 4.88, "b": 5.021, "c": 5.354, "alpha": 94.65, "beta": 92.22, "gamma": 94.22}, "sites": [["Hf", "2i", 0.0248, 0.2801, 0.2184], ["Ti", "2i", 0.473, 0.2427, 0.6911], ["O", "2i", 0.218, 0.0831, 0.8826], ["O", "2i", 0.2474, 0.5915, 0.0779], ["O", "2i", 0.2557, 0.524, 0.5628], ["O", "2i", 0.291, 0.0434, 0.3849]], "relaxed_in": "r²SCAN", "starting_structure": "an ordered model of a disordered alloy, made by putting other elements into a structure from the Materials Project or the Crystallography Open Database and relaxing it with the learned potential PET-OMat"}, "ground_state": {"method": "r²SCAN", "program": "our DFT code", "energy_above_hull_meV_per_atom": 16, "magnetic_order": "none"}, "notes_on_the_results": {"notes": ["Charges from +1 to −1 were calculated, in a supercell of 96 atoms whose images lie 10.7 Å apart. There, at one mean-value k-point, away from Γ, VASP relaxed 35 defect structures with PBEsol, and then, with r²SCAN, the best at each charge that the defect held. A relaxation stops, often at its first step in the second functional, once it is predicted to gain under 4 meV more in the first or 8 meV in the second, and that gain is counted. One that runs out of steps may have up to 50 meV left. The size correction (after Kumagai and Oba) uses a static permittivity of 18 to 30 by axis. Each of three sites of O had its own search through the charges. The numbers here are for the site O1, on which the defect costs least in r²SCAN, to within 0.05 eV, at a charge of 0. Of the four sites that O has, only three were calculated.", "VASP then relaxed the perfect cell and two of the defect's structures in HSE06, on the same lattice. The perfect cell's atoms moved by up to 0.02 Å, which gained 0.07 eV, and the defect's structures were given the same moves beforehand. The valence-band top is the perfect cell's highest level, moved by r²SCAN's step from its k-point to the true top. The gap of 4.95 eV is HSE06's by our DFT code on r²SCAN's structure, plus the 0.04 eV by which relaxing widened it at the cell's k-point. These values leave out spin–orbit coupling, which hardly changes the ground state's gap.", "With r²SCAN, VASP also relaxed the states that are stable or nearly so in a larger supercell, of 192 atoms whose images lie 13.5 Å apart, and corrected them likewise. That changed their energies by +0.01 eV at +1 and −0.01 eV at 0. HSE06 wasn't run in that cell, and its energies at those charges are given the same changes.", "As the Fermi level rises through the gap, the defect's charge goes from +1 to 0. (+1/0) lies 3.69 eV above the valence-band top and 1.27 eV below the conduction-band bottom. No negative state was found to be stable in the gap.", "Counting from the valence-band top, the study from r²SCAN's energies, in HSE06's gap of 4.91 eV on r²SCAN's structure, has (+1/0) at 3.91 eV.", "At a charge of +1, it has 1 Ti at 2.07 Å and 2 Hf at 2.18 to 2.43 Å, where O had 1 Ti at 1.81 Å and 2 Hf at 2.12 to 2.26 Å. At a charge of 0, with one unpaired electron and 94% of the atoms' spin on one Ti, it has 1 Ti at 2.10 Å and 2 Hf at 2.14 to 2.34 Å, where O had 1 Ti at 1.81 Å and 2 Hf at 2.12 to 2.26 Å.", "The defect's own relaxation in HSE06 gained 0.01 eV at +1 and 0.10 eV at 0.", "At a charge of 0 the defect can capture a hole from the valence-band top, which frees 3.69 eV. The atoms then move, by 1.7 amu^½ Å in mass-weighted distance, and give 0.94 eV to phonons, so the emission peaks at 2.74 eV. Of that relaxation, 0.28 eV is the correction for the cell's size, mostly for the ions' polarisation beyond it. The motion and its forces are only those within the cell. By the forces that set off that motion, the phonons' mean energy is 79 meV, and so the Huang–Rhys factor is 12. That makes the band 0.64 eV wide at half its height in the cold, and 0.67 eV at 300 K. The two states' parabolas cross 2.0 eV up, which is the classical barrier to capture without light. Any error in HSE06's gap passes into these energies. Stiff modes rule the phonons' mean energy, so the Huang–Rhys factor is a lower bound. In our one test, HSE06 put the emission of C in GaN 0.6 eV too low.", "At a charge of −1 the extra electrons spread widely from each of the search's usual starting structures that settled in PBEsol, whose conduction band lies too low. A DX centre isn't ruled out.", "The levels on the other sites are only for information, and are from r²SCAN's energies in the first supercell, counted from HSE06's valence-band top. On O4 it costs 0.10 eV more in mid-gap, and has (+1/0) at 4.07 eV. On O3 it costs 0.15 eV more in mid-gap, and has (+1/0) at 4.02 eV."]}, "run_times": {"this_property": ["Our DFT code, r²SCAN single point (12 atoms, 80 k-points): 9 s on 4 vCPUs (Intel Xeon 6975P-C).", "Our DFT code, HSE06 single point with band energies (12 atoms, 48 k-points, bands at 8 k-points): 93 s on 16 vCPUs (AMD EPYC).", "Our DFT code, r²SCAN single point with band energies (12 atoms, 160 k-points, bands at 4 k-points): 17 s on 4 vCPUs (Intel Xeon 6975P-C).", "Our DFT code, r²SCAN DFPT Γ-point phonons, permittivity and Born charges with their ground state (12 atoms, 80 k-points, further k-points of its own for the field's response): 1.7 min on 4 vCPUs (Intel Xeon Platinum 8488C).", "pydefect, finite-size charge corrections, 42 runs: 2 to 4 s each on 4 vCPUs, summing to 90 s.", "Its runs, timed or not, include those on the perfect crystal, and the semilocal search for the defect's structures."]}}